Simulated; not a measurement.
{"formula": "La2Ti2O5Se2", "space_group": "C2/m", "property": "effective masses", "method": {"name": "r²SCAN without spin–orbit coupling or phonons, as the bare bands' conductivity masses, averaged over each edge's carriers at 300 K", "program": "The DFT code and BoltzTraP2 26.3.1", "known_error": "In our tests against HSE06 with spin–orbit coupling, r²SCAN's mean masses were 8% off for the electrons of 12 semiconductors and 13% off for the holes of nine, which were mostly too light."}, "notes": ["A carrier's mass is the harmonic mean over directions.", "The distance to the next band is the least at one k-point, among the states within 0.1 eV of the edge.", "Values are capped at 50 mₑ. A heavier mass is only rough, and the interpolation's noise can make it far too light.", "Coordinates of k are in the reciprocal axes of the conventional cell."], "values": {"electron_mass_mₑ": 1.3, "electron_masses_by_direction_mₑ": {"along b": 0.84, "along a": 0.93, "normal to the ab plane": 18}, "electron_density_of_states_mass_mₑ": 1.6, "effective_density_of_conduction_states_at_300_K_per_cm3": 4.8e+19, "conduction_bottom_at": "Γ", "distance_to_the_next_conduction_band_eV": 0.08, "hole_mass_mₑ": 0.72, "hole_masses_by_direction_mₑ": {"along b": 0.38, "along a": 0.66, "normal to the ab plane": "over 50"}, "hole_density_of_states_mass_mₑ": 1.7, "effective_density_of_valence_states_at_300_K_per_cm3": 5.5e+19, "valence_top_at": "zone-boundary point k = (0, 0, 0.5)", "distance_to_the_next_valence_band_eV": 0.01}, "structure": {"cell": {"a": 5.594, "b": 5.588, "c": 12.422, "beta": 102.67}, "sites": [["La", "4i", 0.3429, 0, 0.6853], ["Ti", "4i", 0.0549, 0, 0.1478], ["O", "2a", 0, 0, 0], ["O", "8j", 0.1499, 0.246, 0.8184], ["Se", "4i", 0.2013, 0, 0.4019]], "relaxed_in": "r²SCAN", "starting_structure": "a calculated one from the Alexandria database"}, "ground_state": {"method": "r²SCAN", "program": "dft", "energy_above_hull_meV_per_atom": 42, "magnetic_order": "none"}, "notes_on_the_results": {"notes": ["The valence band comes within 0.02 eV of its top at Γ too.", "Holes, whose edge lies at the zone-boundary point k = (0, 0, 0.5): 0.38 mₑ along b, 0.66 along a and over 1600 normal to the ab plane, with a harmonic mean of 0.72. Their band comes within 0.02 eV of that edge at Γ, where the gap counts as direct. Their density-of-states mass, with all bands and valleys, is 1.69 mₑ. At the edge's own wavevector, the next band lies 0.04 eV lower. Among the states within 0.1 eV of the edge, that vertical distance falls to about 0.01 eV.", "The remaining notes are on the crystal's structure and ground state.", "At its size, the gap in r²SCAN is typically 20 to 40% too narrow, by our tests, and can be under half the real one."]}, "run_times": {"this_property": ["r²SCAN single point with band energies, 5 runs (11 atoms, 120 k-points): from 10 s (bands at 82 k-points) to 16 s (bands at 205 k-points) on 16 vCPUs (AMD EPYC), summing to 66 s.", "r²SCAN single point with band energies (11 atoms, 120 k-points, bands at 1 k-point): 11 s on 4 vCPUs (AMD EPYC).", "BoltzTraP2, band interpolation and Boltzmann transport (11 atoms, 6 bands, 513 irreducible k-points): 7 s on 4 vCPUs (Intel Xeon).", "Together these used 19 vCPU-minutes."]}}